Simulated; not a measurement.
{"formula": "GaAlSb2", "space_group": "R3m", "property": "surface energy and band edges", "of": {"face": "(1 0 -1 1)", "terminations": ["Al, with Sb at 1.39 Å beneath it as cut", "Sb, with Ga at 1.39 Å beneath it as cut"]}, "method": {"name": "r²SCAN+rVV10 on a slab", "program": "dft"}, "notes": ["The cut breaks 6.4 Al–Sb (2.66 to 2.67 Å) and 3.2 Ga–Sb (2.65 Å) bonds per nm², for the two new faces together.", "The slab's two sides differ, so its energy and stress are their means, and any pair of numbers is in the order of the terminations.", "The slab is bare and stoichiometric. A learned potential (PET-OMat) chose its cut.", "The values leave out spin–orbit coupling.", "The remaining notes are on the crystal's structure and ground state.", "Without spin–orbit coupling, a narrow gap in r²SCAN+rVV10 of a compound of Sb, Te, Hg or Tl can be too wide as well as too narrow.", "With spin–orbit coupling a gap in r²SCAN+rVV10 is usually too narrow, so it needn't be nearer the real one than the gap without."], "caution": "Some of these results are doubtful; see the notes after them.", "values": {"mean_surface_energy_J_per_m2": null, "ionisation_energy_eV": null, "electron_affinity_eV": null}, "structure": {"cell": {"a": 4.338, "c": 21.234}, "sites": [["Ga", "3a", 0, 0, 0], ["Al", "3a", 0, 0, 0.4997], ["Sb", "3a", 0, 0, 0.1246], ["Sb", "3a", 0, 0, 0.6253]], "relaxed_in": "r²SCAN+rVV10", "starting_structure": "a calculated one from the Materials Project", "slab": {"atoms": 24, "thickness_A": 22.2, "surface_cell": {"a": 4.34, "b": 7.51, "gamma": 106.8}}}, "ground_state": {"method": "r²SCAN+rVV10", "program": "dft", "energy_above_hull_meV_per_atom": 3, "magnetic_order": "none"}, "notes_on_the_results": {"notes": ["As cut, the slab has an electric field inside, from a polar cut or from charge that passes between its sides, and it wasn't relaxed. Another termination of this face needn't have one. Such a field tilts a slab's levels, and makes its energy depend on its thickness. So its figures are unreliable, and none is given as a value."], "on_the_method": {"known_error": "None applies, since it gives no value."}}, "run_times": {"this_property": ["The learned potential PET-OMat, first guess at the structure, which DFT may not use (4 atoms): 8 s on 4 vCPUs (Intel Xeon).", "The learned potential PET-OMat, screening and relaxations of candidate slabs, 5 runs (at most 128 atoms): from 26 s (1 face) to 2.1 min (12 faces) on 16 vCPUs, summing to 4.7 min.", "r²SCAN+rVV10 relaxation in a fixed cell, 4 runs (cell with vacuum): from 22 s (28 atoms, 12 k-points, 4 steps) to 39 s (40 atoms, 9 k-points, 5 steps) on 16 vCPUs (AMD EPYC), summing to 2.0 min.", "r²SCAN+rVV10 single point, 12 runs: from 17 s (28 atoms, 9 k-points, cell with vacuum) to 2.1 min (48 atoms, 52 k-points, cell with vacuum) on 16 vCPUs (AMD EPYC), summing to 12 min.", "r²SCAN+rVV10 single point, 14 runs: from 7 s (4 atoms, 256 k-points) to 2.4 min (40 atoms, 21 k-points, cell with vacuum) on 4 vCPUs, summing to 13 min.", "r²SCAN+rVV10 single point (40 atoms, 21 k-points, cell with vacuum): 4 s on one H100 GPU.", "r²SCAN+rVV10 single point with band energies, 2 runs (40 atoms, cell with vacuum): 55 s (21 k-points, bands at 21 k-points) and 80 s (16 k-points, bands at 20 k-points) on 16 vCPUs (AMD EPYC).", "r²SCAN+rVV10 single point with band energies, 2 runs (4 atoms, bands at 1 k-point): 3 s (108 k-points) and 9 s (196 k-points) on 4 vCPUs.", "HSE06 single point with band energies (4 atoms, 108 k-points, bands at 1 k-point): 10 s on 16 vCPUs (AMD EPYC).", "HSE06 single point, 2 runs (28 atoms, cell with vacuum): 11 min (9 k-points) and 19 min (8 k-points) on 16 vCPUs (AMD EPYC).", "Together these used 14 vCPU-hours and 4 s of an H100.", "These runs were for 7 cuts of its faces together."]}}